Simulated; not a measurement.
{"material": "amorphous SiO₂/largely crystalline HfO₂ with an oxide layer of 50% Ho and 50% Lu", "family": "dipole layers between amorphous silica and largely crystalline hafnia", "design": {"dopant": "Lu", "codopant": "Ho", "share": 50}, "added_cations_1e14_per_cm2": {"Ho": 3.63, "Lu": 3.63}, "method": "Learned potentials made this structure. NEP89 quenched the two films, and PET-MAD relaxed them, and then, with every mass set to 25 u, melted the middle of the stack at 5000 K, held it at 3200 K for 4.5 ps, cooled it to 1400 K in 9 ps and then to 100 K, and relaxed it. r²SCAN in our DFT code at 500 eV (PAW, Γ point, dipole correction) then relaxed it for up to 12 steps, towards 0.12 eV/Å. Atoms tagged 0 stayed where the potentials put them, and those tagged 2 moved as one body. The undoped stacks' and crystalline oxides' values were calculated beforehand in our DFT code, with the same PAW files. A threshold shift is the vacuum step of a blank, which is the same stack with a layer of HfO₂, less this stack's. The learned potential is poor for open 4f shells, so it melted Y in place of Ho, and only the DFT relaxation tells the two apart. There Ho is trivalent, with its 4f electrons held in the core, so their levels are left out of the gap.", "check_against_measurements": "This method missed its check: for six elements, differences between mean shifts were 0.32 V off, where 0.25 was allowed and predicting no change gives 0.44. That supports a large change's direction, and not its size. The other quantities are unchecked. No measured shift was compared for Ho. No measured shift was compared for Lu.", "limits": "There is no silicon channel, gate metal or fixed charge, and the layer was put at the interface by hand. The potentials have no explicit long-range electrostatics. PET-MAD's energies favour large dipoles more than r²SCAN's do, so it probably exaggerates differences between layers. The slab's free faces can set its gap. The melt's height is fixed by an assumed volume for each oxide, which the added thickness mostly repeats.", "note": "This is one small glass. Its step scatters from glass to glass by 0.6 to 1.2 V, depending on the layer, so only the mean of many is a prediction. A state's shares are as our DFT code divides it among the atoms, and another division would give other shares.", "caution": "Some of these results are doubtful; see the notes after them.", "zero_of_the_shifts": "The blank only adds HfO₂ to HfO₂, which should shift nothing, yet its vacuum step lies 0.26 ± 0.05 V from that of the stack with no layer, for an unknown cause. So the zero of these shifts is unsure by about that much, and those from the blank were mostly more negative than the measured ones. This layer's mean shift is negative from the blank and positive from the stack with no layer, so the calculation doesn't show which way it moves a threshold.", "threshold_shift_of_all_cells_V": {"mean": -0.219, "standard_error": 0.072, "cells": 128, "mean_from_the_stack_with_no_layer": 0.046}, "r2SCAN": {"vacuum_step_hafnia_less_silica_eV": -2.24, "slab_gap_eV": 3.662, "highest_filled_state_shares": {"Si": 0.03, "O": 0.93, "Hf": 0.0, "Lu": 0.04, "Ho": 0.0}, "lowest_empty_state_shares": {"Si": 0.0, "O": 0.4, "Hf": 0.6, "Lu": 0.0, "Ho": 0.0}, "threshold_shift_V": 0.999, "largest_force_left_eV_per_angstrom": 0.106, "dopants": {"Ho": {"effective_coordination_number": 5.33, "oxygen_bond_angstrom": 2.259, "share_of_its_oxygens_on_Si": 0.53, "share_of_its_oxygens_on_Hf": 0.41}, "Lu": {"effective_coordination_number": 4.98, "oxygen_bond_angstrom": 2.196, "share_of_its_oxygens_on_Si": 0.62, "share_of_its_oxygens_on_Hf": 0.43}}, "Si_O_Si_bridges": 37, "oxygens_on_one_Si": 22, "O_O_bonds": 0}, "structure_from_the_learned_potentials": {"cell_angstrom": [10.5, 10.5, 29.0], "elements": "Si Si O O O O Si Si O Si Si Si O O Si O O O O O Si Si Si O Si Si O O Si Si O Si O O O O O Si Si O O O O O O O O O O O Si O Si O O O Si O O O Si O O O O O O O O Si Si O O O O O Hf Hf Hf O O O Hf O O O O O Hf O Hf O Hf O O O O Hf O O Hf O Hf Hf Hf O O Hf Hf O Hf O O O O O Hf O O O O O Hf Hf Hf O Hf O Hf O O O O O O Hf O O O O O Hf O Hf Lu O O O Ho Lu O O Ho Lu O Lu Ho O O O O O O Ho", "tags": "11101110100010000010101010011111000100001110011001001010010111100110010111211111121212222121212112221222111211222212111221212112221111222222112111111111111111111111", "positions_angstrom": [[1.868, 9.342, 12.761], [8.172, 1.016, 9.298], [2.026, 5.705, 9.639], [2.651, 1.291, 7.27], [2.299, 7.96, 13.497], [9.838, 0.643, 15.052], [4.742, 0.348, 16.252], [8.625, 1.405, 6.161], [5.033, 1.636, 15.34], [2.862, 2.906, 7.201], [1.826, 6.92, 8.554], [10.411, 3.842, 6.111], [5.029, 9.559, 15.256], [6.499, 3.457, 7.434], [7.624, 4.631, 7.478], [4.256, 3.054, 6.279], [7.015, 5.874, 6.654], [8.949, 10.359, 5.738], [4.502, 8.238, 10.447], [7.37, 8.236, 5.613], [8.22, 0.702, 15.338], [3.783, 0.12, 7.308], [2.696, 4.27, 10.065], [3.461, 9.398, 6.277], [5.864, 8.064, 11.307], [7.291, 8.768, 8.819], [8.755, 1.414, 7.804], [7.241, 4.394, 11.502], [0.295, 3.553, 11.76], [8.077, 3.885, 10.25], [10.487, 2.239, 12.621], [1.886, 6.005, 18.787], [2.096, 7.242, 5.408], [6.136, 8.044, 7.929], [7.091, 1.838, 5.675], [0.532, 4.815, 12.798], [9.135, 4.276, 7.024], [0.604, 6.722, 5.895], [6.324, 7.329, 6.465], [3.176, 3.6, 8.659], [2.981, 5.53, 15.906], [3.138, 0.29, 16.651], [7.539, 2.412, 9.87], [7.843, 4.937, 9.042], [9.776, 2.42, 5.529], [7.193, 8.108, 10.307], [1.848, 8.263, 9.487], [1.421, 3.504, 6.694], [3.222, 7.095, 7.73], [9.625, 3.937, 10.691], [3.409, 7.758, 6.252], [8.639, 8.682, 7.86], [6.714, 5.476, 12.542], [4.869, 7.239, 5.744], [6.021, 9.062, 12.578], [10.0, 7.893, 5.63], [8.78, 8.806, 6.211], [2.72, 9.79, 11.413], [7.026, 10.352, 9.067], [5.739, 6.564, 11.875], [4.368, 3.626, 12.576], [5.64, 4.496, 13.363], [1.593, 3.35, 10.798], [5.224, 0.85, 7.083], [3.758, 9.966, 8.769], [3.903, 4.36, 11.174], [2.003, 0.075, 13.85], [0.204, 5.249, 5.274], [0.657, 6.54, 7.512], [3.192, 9.082, 10.014], [5.748, 2.313, 6.562], [9.152, 0.489, 10.447], [3.781, 3.489, 18.117], [0.934, 2.628, 19.914], [7.87, 2.555, 23.72], [5.892, 2.536, 19.853], [7.642, 6.093, 18.011], [4.97, 4.369, 19.438], [4.839, 7.794, 19.36], [3.471, 6.02, 19.226], [3.04, 1.087, 19.052], [2.62, 6.059, 23.714], [10.116, 7.882, 19.651], [10.311, 2.558, 23.663], [7.661, 0.544, 13.776], [7.872, 6.053, 23.715], [2.613, 9.558, 23.718], [10.265, 7.81, 21.706], [9.016, 7.806, 23.293], [1.178, 7.358, 18.173], [6.429, 9.554, 22.193], [0.763, 0.792, 17.913], [9.017, 0.804, 23.295], [8.936, 6.162, 19.667], [7.542, 4.301, 21.904], [5.595, 0.348, 17.708], [9.079, 8.142, 17.927], [3.763, 0.806, 23.293], [5.015, 0.805, 21.708], [7.544, 0.802, 21.907], [2.289, 9.644, 18.305], [5.016, 7.804, 21.706], [3.763, 7.807, 23.29], [3.766, 4.307, 23.295], [9.963, 0.848, 19.575], [7.902, 6.29, 13.28], [1.529, 2.602, 16.083], [1.18, 6.059, 22.187], [7.556, 9.538, 18.273], [3.69, 9.393, 19.856], [6.43, 6.053, 22.192], [7.543, 7.806, 21.905], [5.015, 4.305, 21.71], [10.267, 0.806, 21.707], [6.388, 7.796, 18.046], [10.312, 6.058, 23.66], [2.014, 2.586, 18.093], [8.859, 4.37, 17.893], [0.963, 9.529, 19.946], [2.293, 7.81, 21.899], [2.294, 0.809, 21.902], [6.214, 9.569, 19.966], [6.428, 2.552, 22.193], [1.226, 0.581, 15.607], [1.177, 9.559, 22.188], [8.906, 2.635, 19.828], [4.847, 0.645, 19.644], [10.307, 9.559, 23.662], [1.18, 2.558, 22.19], [2.618, 2.558, 23.719], [0.412, 6.282, 15.107], [6.048, 6.06, 19.979], [8.914, 9.541, 19.924], [6.181, 4.593, 17.765], [5.054, 9.554, 23.661], [9.016, 4.303, 23.29], [5.06, 2.554, 23.667], [5.062, 6.058, 23.666], [7.865, 9.555, 23.726], [2.294, 4.308, 21.904], [0.964, 6.038, 20.161], [9.995, 4.302, 19.573], [10.266, 4.304, 21.705], [10.055, 7.728, 16.111], [7.554, 2.698, 17.979], [3.318, 3.816, 13.812], [8.182, 6.632, 16.207], [7.764, 2.079, 16.004], [4.818, 4.531, 15.557], [9.533, 0.411, 12.472], [9.286, 8.342, 14.452], [0.294, 9.145, 12.345], [3.443, 7.662, 15.471], [5.528, 0.538, 13.461], [5.345, 6.628, 15.216], [1.53, 4.414, 14.802], [10.244, 6.934, 13.082], [1.127, 9.144, 16.357], [4.857, 2.13, 12.355], [1.237, 4.611, 18.206], [7.728, 9.826, 16.151], [3.672, 8.233, 17.672], [8.463, 0.799, 18.23], [6.997, 7.969, 14.742]]}, "structure_after_r2SCAN": {"cell_angstrom": [10.5, 10.5, 29.0], "elements": "Si Si O O O O Si Si O Si Si Si O O Si O O O O O Si Si Si O Si Si O O Si Si O Si O O O O O Si Si O O O O O O O O O O O Si O Si O O O Si O O O Si O O O O O O O O Si Si O O O O O Hf Hf Hf O O O Hf O O O O O Hf O Hf O Hf O O O O Hf O O Hf O Hf Hf Hf O O Hf Hf O Hf O O O O O Hf O O O O O Hf Hf Hf O Hf O Hf O O O O O O Hf O O O O O Hf O Hf Lu O O O Ho Lu O O Ho Lu O Lu Ho O O O O O O Ho", "tags": "11101110100010000010101010011111000100001110011001001010010111100110010111211111121212222121212112221222111211222212111221212112221111222222112111111111111111111111", "positions_angstrom": [[1.742, 9.261, 12.485], [8.176, 1.005, 9.285], [1.954, 5.703, 9.625], [2.651, 1.291, 7.27], [2.434, 8.086, 13.301], [9.578, 0.777, 14.846], [4.542, 0.449, 15.846], [8.625, 1.405, 6.161], [4.87, 1.676, 14.879], [2.862, 2.906, 7.201], [1.826, 6.92, 8.554], [10.411, 3.842, 6.111], [4.832, 9.616, 14.922], [6.499, 3.457, 7.434], [7.624, 4.631, 7.478], [4.256, 3.054, 6.279], [7.015, 5.874, 6.654], [8.949, 10.359, 5.738], [4.436, 8.144, 10.342], [7.37, 8.236, 5.613], [7.949, 0.859, 14.987], [3.783, 0.12, 7.308], [2.653, 4.286, 10.024], [3.461, 9.398, 6.277], [5.802, 7.922, 11.16], [7.291, 8.768, 8.819], [8.755, 1.414, 7.804], [7.427, 4.305, 11.55], [0.228, 3.506, 11.612], [8.084, 3.811, 10.181], [10.384, 2.266, 12.553], [1.714, 6.165, 18.334], [2.096, 7.242, 5.408], [6.136, 8.044, 7.929], [7.091, 1.838, 5.675], [0.325, 4.876, 12.535], [9.135, 4.276, 7.024], [0.604, 6.722, 5.895], [6.324, 7.329, 6.465], [3.176, 3.6, 8.659], [2.768, 5.687, 15.68], [2.935, 0.463, 16.229], [7.458, 2.369, 9.83], [7.843, 4.937, 9.042], [9.776, 2.42, 5.529], [7.205, 8.062, 10.277], [1.81, 8.279, 9.441], [1.421, 3.504, 6.694], [3.222, 7.095, 7.73], [9.668, 3.756, 10.41], [3.409, 7.758, 6.252], [8.639, 8.682, 7.86], [6.641, 5.384, 12.417], [4.869, 7.239, 5.744], [5.922, 8.903, 12.443], [10.0, 7.893, 5.63], [8.78, 8.806, 6.211], [2.72, 9.848, 11.294], [7.026, 10.352, 9.067], [5.712, 6.377, 11.572], [4.236, 3.66, 12.434], [5.552, 4.434, 13.226], [1.621, 3.317, 10.795], [5.224, 0.85, 7.083], [3.758, 9.966, 8.769], [3.867, 4.488, 11.08], [1.411, 0.081, 13.433], [0.204, 5.249, 5.274], [0.657, 6.54, 7.512], [3.17, 9.059, 9.943], [5.748, 2.313, 6.562], [9.187, 0.482, 10.402], [3.629, 3.663, 17.647], [0.758, 2.812, 19.503], [7.666, 2.729, 23.28], [5.705, 2.712, 19.432], [7.478, 6.254, 17.569], [4.783, 4.553, 19.014], [4.67, 7.984, 18.963], [3.287, 6.174, 18.811], [2.861, 1.274, 18.643], [2.416, 6.234, 23.274], [9.944, 8.058, 19.201], [10.108, 2.732, 23.223], [7.494, 0.643, 13.416], [7.668, 6.228, 23.276], [2.409, 9.733, 23.278], [10.062, 7.984, 21.267], [8.812, 7.981, 22.853], [1.02, 7.529, 17.751], [6.226, 9.729, 21.753], [0.585, 0.988, 17.507], [8.813, 0.978, 22.855], [8.762, 6.346, 19.209], [7.339, 4.475, 21.464], [5.384, 0.49, 17.301], [8.944, 8.392, 17.487], [3.56, 0.98, 22.853], [4.812, 0.979, 21.269], [7.341, 0.976, 21.467], [2.11, 9.822, 17.902], [4.812, 7.978, 21.266], [3.56, 7.982, 22.85], [3.562, 4.481, 22.855], [9.775, 1.01, 19.146], [7.712, 6.338, 13.154], [1.321, 2.78, 15.714], [0.976, 6.234, 21.747], [7.374, 9.702, 17.874], [3.505, 9.584, 19.469], [6.226, 6.228, 21.752], [7.34, 7.98, 21.465], [4.812, 4.479, 21.27], [10.063, 0.98, 21.268], [6.229, 7.954, 17.643], [10.109, 6.233, 23.22], [1.841, 2.76, 17.686], [8.675, 4.526, 17.467], [0.771, 9.714, 19.519], [2.09, 7.984, 21.459], [2.091, 0.983, 21.462], [6.02, 9.736, 19.552], [6.225, 2.726, 21.753], [0.987, 0.773, 15.255], [0.973, 9.733, 21.748], [8.732, 2.809, 19.411], [4.659, 0.82, 19.213], [10.104, 9.733, 23.223], [0.977, 2.732, 21.75], [2.415, 2.733, 23.279], [0.21, 6.521, 14.68], [5.856, 6.226, 19.57], [8.724, 9.703, 19.531], [6.002, 4.755, 17.365], [4.851, 9.729, 23.221], [8.813, 4.477, 22.851], [4.857, 2.729, 23.227], [4.858, 6.233, 23.226], [7.661, 9.729, 23.286], [2.091, 4.482, 21.464], [0.789, 6.199, 19.717], [9.814, 4.474, 19.137], [10.063, 4.478, 21.265], [9.874, 8.0, 15.64], [7.356, 2.864, 17.594], [3.17, 3.923, 13.641], [8.084, 6.823, 15.825], [7.489, 2.246, 15.623], [4.596, 4.629, 15.357], [9.601, 0.285, 12.428], [9.059, 8.578, 13.976], [0.261, 8.832, 11.948], [3.361, 7.736, 15.201], [5.376, 0.525, 13.059], [5.216, 6.665, 14.981], [1.335, 4.616, 14.511], [9.849, 6.905, 12.697], [0.93, 9.352, 16.016], [4.619, 2.162, 12.088], [1.047, 4.768, 17.779], [7.468, 9.969, 15.777], [3.512, 8.424, 17.316], [8.285, 0.963, 17.816], [6.776, 8.093, 14.448]]}, "notes_on_the_results": {"known_limit": "Where our DFT code holds a lanthanide's 4f shell in the core, it uses pslibrary's PAW files with an added f projector. That projector was set by agreement with VASP, so a repeat in VASP isn't wholly independent. "}, "run_times": ["melt and quench of 2 cells with the learned potential PET-MAD, 64 runs (164 atoms): 3,390 to 8,119 s each on 4 vCPUs (AMD EPYC).", "r²SCAN relaxation in our DFT code, 128 runs (164 atoms): 139 to 1,400 s each on 16 vCPUs (AMD EPYC, Intel Xeon).", "HSE06 single point in our DFT code, 4 runs (164 atoms): 642 to 1,086 s each on 16 vCPUs (AMD EPYC, Intel Xeon)."]}